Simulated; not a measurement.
{"formula": "LiMnPO4", "space_group": "Pnma", "property": "the electronic and static permittivities, Born charges and optical vibrations at Γ", "method": {"name": "the dielectric response, starting from the crystal as relaxed in LDA", "program": "our DFT code", "run_in": "LDA", "as_run": ["Our DFT code calculated the response to a field and the vibrations at Γ by perturbation theory in LDA, for the relaxed crystal, in its magnetic order."], "by_quantity": ["birefringence: LDA, of the electrons alone, at long wavelengths; in size", "refractive index: LDA, of the electrons alone, at long wavelengths"], "in_general": "Perturbation theory gives the electronic permittivity and, except in most magnets, the Born charges. Where it can't take the ground state's functional, another stands in. Harmonic vibrations give the ions' part. Against measurements, r²SCAN's electronic permittivity was typically 5% off (HSE06's 2%), at worst 31% high or 66% low, and the top frequency 3%. Across 120 crystals, r²SCAN's static permittivity was typically 4% off below 20, and 21% above. Our DFT code gives the electrons' response and force constants. A repeat uses VASP. Our own scripts take slopes where runs give only forces or Berry phases, impose symmetry and sum rules, find the modes, and apply Gonze and Lee's formulas."}, "notes": ["Our DFT code calculated the response to a field and the vibrations at Γ by perturbation theory in LDA, for the relaxed crystal, in its magnetic order."], "structure": {"cell": {"a": 10.209, "b": 5.969, "c": 4.651}, "sites": [["Li", "4a", 0, 0, 0], ["Mn", "4c", 0.2202, 0.25, 0.4763], ["P", "4c", 0.4082, 0.25, 0.9149], ["O", "4c", 0.0471, 0.25, 0.7142], ["O", "4c", 0.4065, 0.25, 0.2421], ["O", "8d", 0.1636, 0.5449, 0.2813]], "relaxed_in": "LDA", "starting_structure": "a measured one from the Crystallography Open Database"}, "values": {"electronic_permittivity": 3.6, "static_permittivity": 9.8, "refractive_index": 1.897, "birefringence": 0.086, "lowest_optical_vibration_at_Γ_in_cm⁻¹": 84, "highest_vibration_at_Γ_without_the_longitudinal_shift_in_cm⁻¹": 1116, "highest_vibration_at_Γ_with_the_longitudinal_shift_in_cm⁻¹": 1149}, "notes_on_the_results": {"notes": ["Electronic permittivity ε∞, with the ions held: 3.52 along a, 3.80 along b and 3.47 along c, with a mean of 3.60. Well below the gap and above the vibrations, the mean gives a refractive index of 1.897, and the birefringence is 0.086.", "Born charges in e, as means over directions: Li +1.12 (principal values +0.84, +1.17 and +1.35), Mn +2.48 (principal values +2.15, +2.62 and +2.67), P +3.43, O1 −1.76 (principal values −2.59, −1.42 and −1.28), O2 −1.68 (principal values −2.46, −1.39 and −1.19), O3 −1.79 (principal values −2.51, −1.72 and −1.15).", "Static permittivity, with the ions free and the cell held: 10.6 along a, 10.1 along b and 8.83 along c, with a mean of 9.84. Of the 6.24 that the ions add to the mean, 1.48 comes from the vibration at 232 cm⁻¹ (kinetic energy 39% Li, 26% O and 26% Mn), 1.08 from that at 176 cm⁻¹ (40% O, 29% Li and 26% Mn) and 0.56 from that at 344 cm⁻¹ (47% Li and 42% O). The lowest vibration that adds 0.1 or more is at 131 cm⁻¹ (54% O, 29% P and 14% Li), and adds 0.16. The polar vibrations' mean frequency, weighted by what each adds and taken over inverse squares, is 238 cm⁻¹.", "Optical vibrations at Γ, without the longitudinal shift, run from 84 to 1116 cm⁻¹, and number 81. The lowest one's kinetic energy is 40% O, 26% Mn and 24% P, and the highest one's 56% O and 43% P. With the field that a long polar wave brings, the highest frequency in any direction is 1149 cm⁻¹."]}, "run_times": {"this_calculation": ["Our DFT code, LDA DFPT Γ-point phonons, permittivity and Born charges with their ground state (28 atoms, 60 k-points, 240-point k-mesh for the field's response in a reduced basis, spin-polarised): 14 min on 16 vCPUs (AMD EPYC)."]}}